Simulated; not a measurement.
{"material": "Sn(100) on C(001) (diamond structure)", "family": "metal films on covalent crystals", "design": {"metal": "Sn(100)", "substrate": "diamond(001)"}, "interface": "Sn(100) on C(001) (diamond structure)", "metal_structure": "β-tin", "model": "A clean film on a clean face, at 0 K. It is strained to a common cell with at least six of its atoms to a layer, and never to a smaller one or a multiple of that, even where the two lattices match, so it usually meets the face at many different sites. The work of adhesion is the work to part them, or twice the metal's surface energy if that is less. The contact angle follows from it by the Young–Dupré equation.", "method": "r²SCAN+rVV10 with PAW at 450 eV, in the DFT code. The learned potential PET-MAD searched for the face's reconstruction and the film's placing, and DFT relaxed the lowest that it found, with the ceramic's lower half held and the film's outer layers rigid. There is no dipole correction. Each material's crystal and surface energy, and an insulator's band edges, were calculated once beforehand, and aren't among this design's timed runs.", "check_against_measurements": {"summary": "This method failed its check. The work of adhesion was compared with published wetting, mostly read at second hand. Nearly all is of liquid drops, whose works were divided by 0.78, the median ratio of the liquids' measured tensions to the calculated surface energies. On 27 pairs, changes were 0.65 J/m² off, where 0.45 was allowed and predicting none gives 0.61, and the values were 0.7 J/m² too high on average, perhaps because the measured faces were oxidised. Changes of metal on one crystal were 0.44 off, against 0.70, and changes of crystal 0.92, against 0.36. The angle was not scored, and the height and the barrier are unchecked. Only six of the listed crystals were compared, and no film of Sb, Bi or a compound.", "properties": {}}, "caution": "Some of these results are doubtful; see the notes after them.", "work_of_adhesion_J_per_m2": 1.19, "work_to_part_J_per_m2": 2.0, "work_to_part_before_sides_relax_J_per_m2": 3.83, "work_to_part_by_PET_MAD_J_per_m2": 1.33, "given_back_as_sides_relax_J_per_m2": {"film": 0.43, "ceramic": 1.4}, "contact_angle_degrees": 0, "metal_surface_energy_J_per_m2": 0.59, "ceramic_surface_energy_mean_of_both_faces_J_per_m2": 5.57, "first_layer_above_highest_ceramic_atom_angstrom": 2.01, "first_layer_to_nearest_ceramic_atom": {"Sn–C": {"least_angstrom": 2.27, "mean_angstrom": 2.31, "film_atoms": 14, "film_atoms_near_the_least": 14, "near_means_within_angstrom": 0.35}}, "in_the_top_angstrom_of_a_cell_of_the_bare_face": "4 C", "area_angstrom2": 126.6, "film_principal_strains": [0.0189, -0.0411], "angle_as_laid_between_film_shortest_in_plane_bond_and_face_shortest_repeat_degrees": 47.5, "k_mesh": [5, 1, 1], "electron_barrier_with_HSE06_edges_eV": 4.37, "ceramic_HSE06_gap_on_its_mesh_eV": 5.34, "barrier_range_over_the_middle_atoms_eV": 0.46, "barrier_definition": "The bulk's HSE06 conduction edge, lined up on the electrostatic potential at the slab's middle atoms, less the slab's r²SCAN+rVV10 Fermi level. The range is the span of those atoms' line-ups. That span is between single sites of a thin, relaxed slab, and isn't the mean's error. In 173 test designs the innermost atoms alone moved the mean by at most about 0.25 eV.", "bulk_HSE06_and_r2SCAN_edges_seconds_on_16_CPUs": 7, "structure_relaxed_by_PET_MAD": {"cell_angstrom": [[5.032, 2.516, 0.0], [-10.064, 20.127, 0.0], [0.0, 0.0, 30.041]], "elements": ["C", "C", "C", "C", "C", "C", "C", "C", "C", "C", "C", "C", "C", "C", "C", "C", "C", "C", "C", "C", "C", "C", "C", "C", "C", "C", "C", "C", "C", "C", "C", "C", "C", "C", "C", "C", "C", "C", "C", "C", "C", "C", "C", "C", "C", "C", "C", "C", "C", "C", "C", "C", "C", "C", "C", "C", "C", "C", "C", "C", "C", "C", "C", "C", "C", "C", "C", "C", "C", "C", "C", "C", "C", "C", "C", "C", "C", "C", "C", "C", "C", "C", "C", "C", "C", "C", "C", "C", "C", "C", "C", "C", "C", "C", "C", "C", "C", "C", "C", "C", "C", "C", "C", "C", "C", "C", "C", "C", "C", "C", "C", "C", "C", "C", "C", "C", "C", "C", "C", "C", "C", "C", "C", "C", "C", "C", "C", "C", "C", "C", "C", "C", "C", "C", "C", "C", "C", "C", "C", "C", "C", "C", "C", "C", "C", "C", "C", "C", "C", "C", "C", "C", "C", "C", "C", "C", "C", "C", "C", "C", "C", "C", "C", "C", "C", "C", "C", "C", "C", "C", "C", "C", "C", "C", "C", "C", "C", "C", "C", "C", "C", "C", "C", "C", "C", "C", "C", "C", "C", "C", "C", "C", "C", "C", "C", "C", "C", "C", "C", "C", "Sn", "Sn", "Sn", "Sn", "Sn", "Sn", "Sn", "Sn", "Sn", "Sn", "Sn", "Sn", "Sn", "Sn", "Sn", "Sn", "Sn", "Sn", "Sn", "Sn", "Sn", "Sn", "Sn", "Sn", "Sn", "Sn", "Sn", "Sn", "Sn", "Sn", "Sn", "Sn", "Sn", "Sn", "Sn", "Sn", "Sn", "Sn", "Sn", "Sn", "Sn", "Sn", "Sn", "Sn", "Sn", "Sn", "Sn", "Sn", "Sn", "Sn", "Sn", "Sn", "Sn", "Sn", "Sn", "Sn"], "positions_angstrom": [[-4.344, 11.323, 5.5], [-4.344, 13.839, 5.5], [-4.344, 16.355, 5.5], [-4.344, 18.871, 5.5], [-9.376, 18.871, 5.5], [0.687, 1.26, 5.5], [0.687, 3.776, 5.5], [0.687, 6.292, 5.5], [0.687, 8.807, 5.5], [-4.344, 8.807, 5.5], [-0.688, 11.323, 5.5], [-0.688, 13.839, 5.5], [-5.72, 13.839, 5.5], [-5.72, 16.355, 5.5], [-5.72, 18.871, 5.5], [-5.72, 21.387, 5.5], [4.344, 3.776, 5.5], [-0.688, 3.776, 5.5], [-0.688, 6.292, 5.5], [-0.688, 8.808, 5.5], [-3.866, 10.065, 6.179], [-3.866, 12.581, 6.179], [-3.866, 15.097, 6.179], [-3.866, 17.613, 6.179], [-3.866, 20.129, 6.179], [-8.898, 20.129, 6.179], [1.165, 2.517, 6.179], [1.165, 5.033, 6.179], [1.165, 7.549, 6.179], [1.165, 10.065, 6.179], [-1.166, 10.065, 6.179], [-1.166, 12.581, 6.179], [-6.198, 12.581, 6.179], [-6.198, 15.097, 6.179], [-6.198, 17.613, 6.179], [-6.198, 20.129, 6.179], [3.866, 2.518, 6.179], [-1.166, 2.518, 6.179], [-1.166, 5.034, 6.179], [-1.166, 7.549, 6.179], [-5.032, 10.065, 7.237], [-5.032, 12.581, 7.237], [-5.032, 15.097, 7.237], [-5.032, 17.613, 7.237], [-5.032, 20.129, 7.237], [-0.0, 0.001, 7.237], [-0.0, 2.517, 7.237], [-0.0, 5.033, 7.237], [-0.0, 7.549, 7.237], [-0.0, 10.065, 7.237], [-2.516, 10.065, 6.983], [-2.516, 12.581, 6.983], [-2.516, 15.097, 6.983], [-7.548, 15.097, 6.983], [-7.548, 17.613, 6.983], [-7.548, 20.129, 6.983], [2.516, 2.517, 6.983], [2.516, 5.033, 6.983], [-2.516, 5.033, 6.983], [-2.516, 7.549, 6.983], [-2.516, 11.322, 7.928], [-2.516, 13.838, 7.928], [-2.516, 16.354, 7.928], [-7.548, 16.354, 7.928], [-7.548, 18.87, 7.928], [2.516, 1.259, 7.928], [2.516, 3.775, 7.928], [2.516, 6.291, 7.928], [-2.516, 6.291, 7.928], [-2.516, 8.806, 7.928], [-5.032, 11.323, 8.072], [-5.032, 13.839, 8.072], [-5.032, 16.355, 8.072], [-5.032, 18.87, 8.072], [-5.032, 21.386, 8.072], [-0.0, 1.259, 8.072], [-0.0, 3.775, 8.072], [-0.0, 6.291, 8.072], [-0.0, 8.807, 8.072], [-0.0, 11.323, 8.072], [-3.774, 11.322, 8.896], [-3.774, 13.838, 8.896], [-3.774, 16.354, 8.896], [-3.774, 18.87, 8.896], [-8.806, 18.87, 8.896], [1.258, 1.258, 8.896], [1.258, 3.774, 8.896], [1.258, 6.29, 8.896], [1.258, 8.806, 8.896], [-3.774, 8.806, 8.896], [-1.258, 11.322, 8.896], [-1.258, 13.838, 8.896], [-6.29, 13.838, 8.896], [-6.29, 16.354, 8.896], [-6.29, 18.87, 8.896], [-6.29, 21.385, 8.896], [3.774, 3.774, 8.896], [-1.258, 3.774, 8.896], [-1.258, 6.29, 8.896], [-1.258, 8.806, 8.896], [-3.751, 10.065, 9.781], [-3.756, 12.576, 9.786], [-3.754, 15.093, 9.788], [-3.754, 17.61, 9.784], [-8.783, 17.611, 9.788], [-8.784, 20.128, 9.783], [1.283, 2.517, 9.787], [1.281, 5.035, 9.784], [1.284, 7.552, 9.79], [-3.748, 7.547, 9.78], [-1.282, 10.063, 9.781], [-1.285, 12.58, 9.779], [-6.317, 12.576, 9.79], [-6.314, 15.093, 9.784], [-6.316, 17.61, 9.787], [-6.312, 20.127, 9.782], [3.75, 2.517, 9.787], [-1.279, 2.518, 9.783], [-1.28, 5.035, 9.788], [-1.277, 7.552, 9.785], [-5.033, 10.066, 10.606], [-5.038, 12.572, 10.627], [-5.035, 15.089, 10.622], [-5.038, 17.608, 10.619], [-5.032, 20.127, 10.619], [-0.002, 0.002, 10.619], [0.004, 2.52, 10.619], [0.001, 5.039, 10.622], [0.004, 7.556, 10.627], [-0.0, 10.063, 10.606], [-2.517, 10.064, 10.734], [-2.526, 12.572, 10.729], [-2.524, 15.09, 10.743], [-7.551, 15.091, 10.727], [-7.55, 17.609, 10.743], [-7.548, 20.128, 10.726], [2.517, 2.518, 10.743], [2.518, 5.036, 10.727], [-2.51, 5.037, 10.743], [-2.508, 7.555, 10.728], [-2.521, 11.32, 11.659], [-2.53, 13.81, 11.66], [-2.524, 16.366, 11.664], [-7.552, 16.329, 11.662], [-7.55, 18.889, 11.661], [2.516, 1.239, 11.661], [2.519, 3.799, 11.662], [2.522, 6.277, 11.664], [-2.504, 6.318, 11.66], [-2.512, 8.808, 11.66], [-0.001, 11.323, 11.426], [-5.04, 11.309, 11.475], [-5.04, 13.827, 11.474], [-5.038, 16.347, 11.467], [-5.036, 18.867, 11.466], [-5.033, 21.386, 11.466], [0.001, 1.262, 11.466], [0.004, 3.782, 11.467], [0.006, 6.302, 11.474], [0.006, 8.821, 11.475], [-3.886, 11.31, 12.514], [-3.885, 13.815, 12.479], [-3.882, 16.356, 12.472], [-3.877, 18.854, 12.473], [-8.905, 18.879, 12.473], [1.162, 1.25, 12.473], [1.165, 3.793, 12.474], [1.168, 6.294, 12.481], [1.184, 8.835, 12.47], [-3.882, 8.809, 12.416], [-1.153, 11.319, 12.417], [-1.187, 13.808, 12.472], [-6.204, 13.834, 12.482], [-6.2, 16.334, 12.475], [-6.198, 18.877, 12.473], [-6.194, 21.375, 12.474], [3.873, 3.789, 12.473], [-1.154, 3.771, 12.473], [-1.151, 6.312, 12.479], [-1.15, 8.818, 12.515], [-4.247, 10.03, 13.251], [-4.305, 12.561, 13.321], [-4.172, 15.089, 13.249], [-4.301, 17.604, 13.3], [-4.172, 20.124, 13.24], [-9.325, 20.129, 13.301], [0.867, 2.522, 13.239], [0.748, 5.044, 13.307], [0.878, 7.572, 13.253], [0.804, 10.102, 13.254], [-0.79, 10.097, 13.252], [-0.809, 12.54, 13.255], [-5.914, 12.554, 13.254], [-5.786, 15.082, 13.308], [-5.903, 17.605, 13.239], [-5.777, 20.125, 13.302], [4.168, 2.518, 13.239], [-0.737, 2.522, 13.301], [-0.864, 5.037, 13.249], [-0.732, 7.565, 13.322], [-1.012, 17.576, 15.587], [-2.532, 20.114, 14.965], [-4.068, 22.654, 15.582], [-6.013, 25.188, 15.565], [-7.559, 27.73, 14.949], [-8.654, 31.482, 15.165], [-8.964, 35.266, 15.578], [-4.061, 17.576, 15.563], [-6.009, 20.113, 15.583], [-7.546, 22.649, 14.964], [-9.062, 25.191, 15.587], [-11.172, 27.619, 15.58], [-11.48, 31.411, 15.169], [-12.581, 35.161, 14.95], [-3.06, 14.501, 18.677], [-4.517, 17.399, 18.672], [-6.019, 20.238, 18.69], [-7.5, 23.014, 18.648], [-8.949, 25.888, 18.67], [-10.34, 28.746, 18.429], [-11.715, 31.692, 18.605], [-1.099, 16.869, 18.67], [-2.551, 19.74, 18.647], [-4.028, 22.52, 18.688], [-5.535, 25.357, 18.671], [-6.986, 28.253, 18.683], [-8.402, 31.186, 18.611], [-9.78, 34.134, 18.448], [-1.426, 17.326, 21.608], [-2.864, 20.202, 21.608], [-4.301, 23.077, 21.608], [-5.739, 25.952, 21.608], [-7.177, 28.828, 21.608], [-8.614, 31.703, 21.608], [-10.052, 34.578, 21.608], [-4.301, 16.787, 21.608], [-5.739, 19.662, 21.608], [-7.177, 22.538, 21.608], [-8.614, 25.413, 21.608], [-10.052, 28.288, 21.608], [-11.49, 31.164, 21.608], [-12.927, 34.039, 21.608], [-3.223, 14.631, 24.541], [-4.661, 17.506, 24.541], [-6.098, 20.381, 24.541], [-7.536, 23.257, 24.541], [-8.974, 26.132, 24.541], [-10.411, 29.007, 24.541], [-11.849, 31.883, 24.541], [-1.066, 16.608, 24.541], [-2.504, 19.483, 24.541], [-3.942, 22.358, 24.541], [-5.38, 25.234, 24.541], [-6.817, 28.109, 24.541], [-8.255, 30.984, 24.541], [-9.692, 33.86, 24.541]]}, "structure_relaxed_by_DFT": {"cell_angstrom": [[5.032, 2.516, 0.0], [-10.064, 20.127, 0.0], [0.0, 0.0, 30.041]], "elements": ["C", "C", "C", "C", "C", "C", "C", "C", "C", "C", "C", "C", "C", "C", "C", "C", "C", "C", "C", "C", "C", "C", "C", "C", "C", "C", "C", "C", "C", "C", "C", "C", "C", "C", "C", "C", "C", "C", "C", "C", "C", "C", "C", "C", "C", "C", "C", "C", "C", "C", "C", "C", "C", "C", "C", "C", "C", "C", "C", "C", "C", "C", "C", "C", "C", "C", "C", "C", "C", "C", "C", "C", "C", "C", "C", "C", "C", "C", "C", "C", "C", "C", "C", "C", "C", "C", "C", "C", "C", "C", "C", "C", "C", "C", "C", "C", "C", "C", "C", "C", "C", "C", "C", "C", "C", "C", "C", "C", "C", "C", "C", "C", "C", "C", "C", "C", "C", "C", "C", "C", "C", "C", "C", "C", "C", "C", "C", "C", "C", "C", "C", "C", "C", "C", "C", "C", "C", "C", "C", "C", "C", "C", "C", "C", "C", "C", "C", "C", "C", "C", "C", "C", "C", "C", "C", "C", "C", "C", "C", "C", "C", "C", "C", "C", "C", "C", "C", "C", "C", "C", "C", "C", "C", "C", "C", "C", "C", "C", "C", "C", "C", "C", "C", "C", "C", "C", "C", "C", "C", "C", "C", "C", "C", "C", "C", "C", "C", "C", "C", "C", "Sn", "Sn", "Sn", "Sn", "Sn", "Sn", "Sn", "Sn", "Sn", "Sn", "Sn", "Sn", "Sn", "Sn", "Sn", "Sn", "Sn", "Sn", "Sn", "Sn", "Sn", "Sn", "Sn", "Sn", "Sn", "Sn", "Sn", "Sn", "Sn", "Sn", "Sn", "Sn", "Sn", "Sn", "Sn", "Sn", "Sn", "Sn", "Sn", "Sn", "Sn", "Sn", "Sn", "Sn", "Sn", "Sn", "Sn", "Sn", "Sn", "Sn", "Sn", "Sn", "Sn", "Sn", "Sn", "Sn"], "positions_angstrom": [[-4.344, 11.323, 5.5], [-4.344, 13.839, 5.5], [-4.344, 16.355, 5.5], [-4.344, 18.871, 5.5], [-9.376, 18.871, 5.5], [0.687, 1.26, 5.5], [0.687, 3.776, 5.5], [0.687, 6.292, 5.5], [0.687, 8.807, 5.5], [-4.344, 8.807, 5.5], [-0.688, 11.323, 5.5], [-0.688, 13.839, 5.5], [-5.72, 13.839, 5.5], [-5.72, 16.355, 5.5], [-5.72, 18.871, 5.5], [-5.72, 21.387, 5.5], [4.344, 3.776, 5.5], [-0.688, 3.776, 5.5], [-0.688, 6.292, 5.5], [-0.688, 8.808, 5.5], [-3.866, 10.065, 6.179], [-3.866, 12.581, 6.179], [-3.866, 15.097, 6.179], [-3.866, 17.613, 6.179], [-3.866, 20.129, 6.179], [-8.898, 20.129, 6.179], [1.165, 2.517, 6.179], [1.165, 5.033, 6.179], [1.165, 7.549, 6.179], [1.165, 10.065, 6.179], [-1.166, 10.065, 6.179], [-1.166, 12.581, 6.179], [-6.198, 12.581, 6.179], [-6.198, 15.097, 6.179], [-6.198, 17.613, 6.179], [-6.198, 20.129, 6.179], [3.866, 2.518, 6.179], [-1.166, 2.518, 6.179], [-1.166, 5.034, 6.179], [-1.166, 7.549, 6.179], [-5.032, 10.065, 7.237], [-5.032, 12.581, 7.237], [-5.032, 15.097, 7.237], [-5.032, 17.613, 7.237], [-5.032, 20.129, 7.237], [-0.0, 0.001, 7.237], [-0.0, 2.517, 7.237], [-0.0, 5.033, 7.237], [-0.0, 7.549, 7.237], [-0.0, 10.065, 7.237], [-2.516, 10.065, 6.983], [-2.516, 12.581, 6.983], [-2.516, 15.097, 6.983], [-7.548, 15.097, 6.983], [-7.548, 17.613, 6.983], [-7.548, 20.129, 6.983], [2.516, 2.517, 6.983], [2.516, 5.033, 6.983], [-2.516, 5.033, 6.983], [-2.516, 7.549, 6.983], [-2.516, 11.322, 7.928], [-2.516, 13.838, 7.928], [-2.516, 16.354, 7.928], [-7.548, 16.354, 7.928], [-7.548, 18.87, 7.928], [2.516, 1.259, 7.928], [2.516, 3.775, 7.928], [2.516, 6.291, 7.928], [-2.516, 6.291, 7.928], [-2.516, 8.806, 7.928], [-5.032, 11.323, 8.072], [-5.032, 13.839, 8.072], [-5.032, 16.355, 8.072], [-5.032, 18.87, 8.072], [-5.032, 21.386, 8.072], [-0.0, 1.259, 8.072], [-0.0, 3.775, 8.072], [-0.0, 6.291, 8.072], [-0.0, 8.807, 8.072], [-0.0, 11.323, 8.072], [-3.774, 11.322, 8.896], [-3.774, 13.838, 8.896], [-3.774, 16.354, 8.896], [-3.774, 18.87, 8.896], [-8.806, 18.87, 8.896], [1.258, 1.258, 8.896], [1.258, 3.774, 8.896], [1.258, 6.29, 8.896], [1.258, 8.806, 8.896], [-3.774, 8.806, 8.896], [-1.258, 11.322, 8.896], [-1.258, 13.838, 8.896], [-6.29, 13.838, 8.896], [-6.29, 16.354, 8.896], [-6.29, 18.87, 8.896], [-6.29, 21.385, 8.896], [3.774, 3.774, 8.896], [-1.258, 3.774, 8.896], [-1.258, 6.29, 8.896], [-1.258, 8.806, 8.896], [-3.75, 10.065, 9.781], [-3.756, 12.576, 9.786], [-3.753, 15.093, 9.788], [-3.754, 17.61, 9.784], [-8.782, 17.611, 9.788], [-8.783, 20.128, 9.784], [1.284, 2.518, 9.788], [1.282, 5.035, 9.784], [1.285, 7.552, 9.79], [-3.747, 7.547, 9.78], [-1.282, 10.063, 9.781], [-1.284, 12.581, 9.78], [-6.316, 12.576, 9.79], [-6.314, 15.093, 9.784], [-6.316, 17.61, 9.788], [-6.312, 20.127, 9.784], [3.751, 2.517, 9.788], [-1.278, 2.518, 9.784], [-1.278, 5.034, 9.788], [-1.276, 7.552, 9.786], [-5.032, 10.066, 10.607], [-5.037, 12.572, 10.628], [-5.035, 15.089, 10.624], [-5.038, 17.608, 10.622], [-5.03, 20.127, 10.622], [-0.001, 0.002, 10.622], [0.006, 2.521, 10.622], [0.003, 5.039, 10.624], [0.006, 7.557, 10.628], [0.001, 10.063, 10.607], [-2.516, 10.064, 10.734], [-2.524, 12.573, 10.729], [-2.523, 15.09, 10.742], [-7.551, 15.091, 10.728], [-7.55, 17.609, 10.743], [-7.547, 20.128, 10.727], [2.519, 2.519, 10.743], [2.52, 5.037, 10.728], [-2.508, 5.038, 10.742], [-2.507, 7.555, 10.729], [-2.52, 11.321, 11.661], [-2.529, 13.812, 11.66], [-2.523, 16.365, 11.664], [-7.552, 16.329, 11.663], [-7.549, 18.888, 11.663], [2.518, 1.24, 11.663], [2.521, 3.8, 11.663], [2.524, 6.279, 11.664], [-2.502, 6.317, 11.66], [-2.511, 8.808, 11.661], [0.0, 11.322, 11.427], [-5.038, 11.308, 11.479], [-5.038, 13.827, 11.477], [-5.037, 16.346, 11.471], [-5.035, 18.866, 11.47], [-5.031, 21.386, 11.472], [0.004, 1.262, 11.471], [0.006, 3.782, 11.472], [0.007, 6.302, 11.477], [0.006, 8.821, 11.479], [-3.872, 11.31, 12.512], [-3.875, 13.816, 12.476], [-3.874, 16.355, 12.472], [-3.869, 18.853, 12.473], [-8.896, 18.879, 12.475], [1.173, 1.251, 12.474], [1.177, 3.794, 12.474], [1.179, 6.295, 12.48], [1.193, 8.834, 12.469], [-3.873, 8.808, 12.416], [-1.157, 11.32, 12.416], [-1.192, 13.81, 12.47], [-6.21, 13.833, 12.48], [-6.208, 16.334, 12.474], [-6.203, 18.877, 12.473], [-6.198, 21.377, 12.475], [3.87, 3.791, 12.473], [-1.157, 3.773, 12.473], [-1.155, 6.313, 12.476], [-1.159, 8.818, 12.512], [-4.232, 10.031, 13.254], [-4.293, 12.561, 13.318], [-4.163, 15.088, 13.25], [-4.291, 17.602, 13.3], [-4.162, 20.122, 13.241], [-9.312, 20.129, 13.304], [0.881, 2.523, 13.24], [0.763, 5.047, 13.307], [0.884, 7.573, 13.249], [0.811, 10.1, 13.26], [-0.798, 10.097, 13.254], [-0.809, 12.544, 13.261], [-5.914, 12.555, 13.249], [-5.794, 15.081, 13.306], [-5.911, 17.605, 13.24], [-5.781, 20.126, 13.304], [4.164, 2.522, 13.242], [-0.74, 2.526, 13.301], [-0.867, 5.04, 13.251], [-0.738, 7.567, 13.318], [-1.022, 17.561, 15.572], [-2.528, 20.118, 14.953], [-4.072, 22.664, 15.576], [-5.975, 25.224, 15.557], [-7.538, 27.757, 14.935], [-8.648, 31.452, 15.149], [-8.99, 35.242, 15.563], [-4.08, 17.548, 15.556], [-5.986, 20.106, 15.577], [-7.53, 22.653, 14.954], [-9.034, 25.212, 15.574], [-11.134, 27.655, 15.564], [-11.477, 31.444, 15.151], [-12.587, 35.143, 14.935], [-3.038, 14.555, 18.546], [-4.522, 17.457, 18.573], [-6.04, 20.27, 18.593], [-7.534, 23.021, 18.515], [-9.014, 25.892, 18.567], [-10.363, 28.783, 18.342], [-11.727, 31.716, 18.479], [-1.042, 16.868, 18.565], [-2.524, 19.735, 18.516], [-4.018, 22.488, 18.593], [-5.536, 25.298, 18.573], [-7.015, 28.197, 18.547], [-8.388, 31.166, 18.482], [-9.751, 34.102, 18.337], [-1.428, 17.329, 21.501], [-2.866, 20.204, 21.501], [-4.304, 23.08, 21.501], [-5.741, 25.955, 21.501], [-7.179, 28.83, 21.501], [-8.617, 31.706, 21.501], [-10.054, 34.581, 21.501], [-4.304, 16.79, 21.501], [-5.741, 19.665, 21.501], [-7.179, 22.541, 21.501], [-8.617, 25.416, 21.501], [-10.054, 28.291, 21.501], [-11.492, 31.167, 21.501], [-12.93, 34.042, 21.501], [-3.225, 14.633, 24.435], [-4.663, 17.509, 24.435], [-6.101, 20.384, 24.435], [-7.538, 23.26, 24.435], [-8.976, 26.135, 24.435], [-10.414, 29.01, 24.435], [-11.851, 31.886, 24.435], [-1.069, 16.61, 24.435], [-2.506, 19.486, 24.435], [-3.944, 22.361, 24.435], [-5.382, 25.236, 24.435], [-6.82, 28.112, 24.435], [-8.257, 30.987, 24.435], [-9.695, 33.862, 24.435]]}, "work_of_adhesion_is_capped": "The calculated work to part is larger than the metal's own work of cohesion, so the work of adhesion is the latter. The work to part is the interface's, and a margin of under about 0.1 J/m² doesn't settle which would break first.", "notes_on_the_results": {"warnings": ["The first layer's atoms have moved sideways against one another by 0.8 Å in rms, so that layer has turned or rearranged under the rest of the film, and the results are for that structure. In PET-MAD this placing takes 1.33 J/m² to part, against a median of 1.26 for all 16."]}, "run_times": ["search of a film's placings with PET-MAD (256 atoms): 310 s on 16 vCPUs (AMD EPYC).", "r²SCAN+rVV10 relaxation of a slab, 5 runs (56 to 256 atoms): 130 to 2,106 s each on 16 vCPUs (Intel Xeon).", "r²SCAN+rVV10 levels of a slab (256 atoms): 145 s on 16 vCPUs (Intel Xeon)."]}